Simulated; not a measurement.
{"formula": "BaLa4Cu5O12", "space_group": "P4/m", "property": "infrared spectrum", "method": {"name": "r²SCAN, from the harmonic vibrations at Γ and the Born charges, with those charges from Berry phases, and with the electronic permittivity in HSE06", "program": "dft", "known_error": "In our tests of r²SCAN on 200 measured infrared and Raman lines of 41 crystals, half of the frequencies were within 1.6% and nine in ten within 7%, soft ones worst, but no intensity was compared with a measurement; none of those tests was on a magnet."}, "notes": ["In our tests HSE06's electronic permittivity was 5% below the measured one in MnO, and 7 to 25% below PBEsol+U's in four oxides.", "By symmetry, the optical modes are 10Ag + 10Bg + 5Eg, seen in Raman spectra alone; 6Au + 11Eu, seen in infrared spectra alone; and 5Bu, seen in neither.", "Only a few kinds of bond are examined in naming a mode's motion, so it may also stretch others.", "The lines are at their harmonic, transverse frequencies. Stability away from Γ wasn't calculated. Intensities are areas, averaged over directions and for a mole of the formula as it's written. A relative one has the largest as 100, and is null where symmetry forbids the line. Brackets give the direction of the field that is absorbed. Only the main shares of the kinetic energy are given.", "The remaining notes are on the crystal's structure and ground state.", "r²SCAN binds monovalent Cu in oxides too weakly against divalent Cu and the metal, by about 0.1 eV for each Cu atom in our test against measurement. So it makes Cu₂O unstable against CuO and Cu, though the real one is stable.", "r²SCAN can choose the wrong magnetic order, or give one to a crystal that really has none."], "caution": "Some of these results are doubtful; see the notes after them.", "values": {"infrared_active_lines": 17, "strongest_line_cm-1": 294, "its_intensity_km_per_mol": 2683, "total_intensity_km_per_mol": 14424, "highest_polar_longitudinal_frequency_cm-1": 668, "lines": [{"frequency_cm-1": 51, "symmetry": "Au (∥ c)", "relative_intensity": 0, "raman_active": false, "kinetic_energy": "Ba 87%"}, {"frequency_cm-1": 56, "symmetry": "Bu", "relative_intensity": null, "raman_active": false, "kinetic_energy": "La 66%, O 20%"}, {"frequency_cm-1": 78, "symmetry": "Ag", "relative_intensity": null, "raman_active": true, "kinetic_energy": "La 78%, Cu 21%"}, {"frequency_cm-1": 84, "symmetry": "Eu (⊥ c)", "relative_intensity": 1, "raman_active": false, "kinetic_energy": "Ba 52%, La 42%"}, {"frequency_cm-1": 87, "symmetry": "Eg", "relative_intensity": null, "raman_active": true, "kinetic_energy": "La 95%"}, {"frequency_cm-1": 99, "symmetry": "Bg", "relative_intensity": null, "raman_active": true, "kinetic_energy": "La 76%, Cu 15%"}, {"frequency_cm-1": 114, "symmetry": "Eu (⊥ c)", "relative_intensity": 42, "raman_active": false, "kinetic_energy": "La 32%, Ba 28%, Cu 23%"}, {"frequency_cm-1": 123, "symmetry": "Ag", "relative_intensity": null, "raman_active": true, "kinetic_energy": "La 70%, O 21%"}, {"frequency_cm-1": 133, "symmetry": "Eg", "relative_intensity": null, "raman_active": true, "kinetic_energy": "Cu 58%, O 40%"}, {"frequency_cm-1": 137, "symmetry": "Bg", "relative_intensity": null, "raman_active": true, "kinetic_energy": "Cu 65%, La 28%"}, {"frequency_cm-1": 137, "symmetry": "Au (∥ c)", "relative_intensity": 30, "raman_active": false, "kinetic_energy": "Cu 56%, La 33%"}, {"frequency_cm-1": 139, "symmetry": "Bu", "relative_intensity": null, "raman_active": false, "kinetic_energy": "Cu 39%, La 33%, O 28%"}, {"frequency_cm-1": 140, "symmetry": "Eu (⊥ c)", "relative_intensity": 26, "raman_active": false, "kinetic_energy": "Cu 57%, La 25%, O 16%"}, {"frequency_cm-1": 146, "symmetry": "Bg", "relative_intensity": null, "raman_active": true, "kinetic_energy": "La 69%, Cu 19%"}, {"frequency_cm-1": 151, "symmetry": "Ag", "relative_intensity": null, "raman_active": true, "kinetic_energy": "Cu 73%, La 19%"}, {"frequency_cm-1": 161, "symmetry": "Au (∥ c)", "relative_intensity": 17, "raman_active": false, "kinetic_energy": "Cu 77%"}, {"frequency_cm-1": 166, "symmetry": "Eu (⊥ c)", "relative_intensity": 10, "raman_active": false, "kinetic_energy": "O 37%, La 32%, Cu 29%"}, {"frequency_cm-1": 178, "symmetry": "Bg", "relative_intensity": null, "raman_active": true, "kinetic_energy": "Cu 57%, O 31%"}, {"frequency_cm-1": 179, "symmetry": "Ag", "relative_intensity": null, "raman_active": true, "kinetic_energy": "Cu 56%, O 37%"}, {"frequency_cm-1": 197, "symmetry": "Eu (⊥ c)", "relative_intensity": 9, "raman_active": false, "kinetic_energy": "O 59%, Cu 30%"}, {"frequency_cm-1": 213, "symmetry": "Ag", "relative_intensity": null, "raman_active": true, "kinetic_energy": "O 78%, La 20%"}, {"frequency_cm-1": 238, "symmetry": "Eg", "relative_intensity": null, "raman_active": true, "kinetic_energy": "O 81%, Cu 16%"}, {"frequency_cm-1": 248, "symmetry": "Bg", "relative_intensity": null, "raman_active": true, "kinetic_energy": "O 88%"}, {"frequency_cm-1": 254, "symmetry": "Eu (⊥ c)", "relative_intensity": 14, "raman_active": false, "kinetic_energy": "Cu 50%, O 41%"}, {"frequency_cm-1": 255, "symmetry": "Bu", "relative_intensity": null, "raman_active": false, "kinetic_energy": "O 71%, Cu 29%"}, {"frequency_cm-1": 259, "symmetry": "Ag", "relative_intensity": null, "raman_active": true, "kinetic_energy": "O 96%"}, {"frequency_cm-1": 274, "symmetry": "Au (∥ c)", "relative_intensity": 21, "raman_active": false, "kinetic_energy": "O 83%, Cu 17%"}, {"frequency_cm-1": 294, "symmetry": "Bg", "relative_intensity": null, "raman_active": true, "kinetic_energy": "O 92%"}, {"frequency_cm-1": 294, "symmetry": "Eu (⊥ c)", "relative_intensity": 100, "raman_active": false, "kinetic_energy": "O 65%, Cu 30%"}, {"frequency_cm-1": 327, "symmetry": "Eu (⊥ c)", "relative_intensity": 42, "raman_active": false, "kinetic_energy": "O 80%, Cu 18%"}, {"frequency_cm-1": 329, "symmetry": "Bg", "relative_intensity": null, "raman_active": true, "kinetic_energy": "O 78%, Cu 21%"}, {"frequency_cm-1": 330, "symmetry": "Ag", "relative_intensity": null, "raman_active": true, "kinetic_energy": "O 84%, Cu 16%"}, {"frequency_cm-1": 336, "symmetry": "Bu", "relative_intensity": null, "raman_active": false, "kinetic_energy": "O 94%"}, {"frequency_cm-1": 343, "symmetry": "Au (∥ c)", "relative_intensity": 82, "raman_active": false, "kinetic_energy": "O 89%"}, {"frequency_cm-1": 352, "symmetry": "Eg", "relative_intensity": null, "raman_active": true, "kinetic_energy": "O 89%"}, {"frequency_cm-1": 399, "symmetry": "Eu (⊥ c)", "relative_intensity": 3, "raman_active": false, "kinetic_energy": "O 94%"}, {"frequency_cm-1": 415, "symmetry": "Ag", "relative_intensity": null, "raman_active": true, "kinetic_energy": "O 92%"}, {"frequency_cm-1": 429, "symmetry": "Bg", "relative_intensity": null, "raman_active": true, "kinetic_energy": "O 99%"}, {"frequency_cm-1": 454, "symmetry": "Ag", "relative_intensity": null, "raman_active": true, "kinetic_energy": "O 88%", "motion": "stretches Cu–O"}, {"frequency_cm-1": 494, "symmetry": "Eu (⊥ c)", "relative_intensity": 35, "raman_active": false, "kinetic_energy": "O 85%", "motion": "stretches Cu–O"}, {"frequency_cm-1": 503, "symmetry": "Bg", "relative_intensity": null, "raman_active": true, "kinetic_energy": "O 90%", "motion": "stretches Cu–O"}, {"frequency_cm-1": 517, "symmetry": "Bg", "relative_intensity": null, "raman_active": true, "kinetic_energy": "O 94%", "motion": "stretches Cu–O"}, {"frequency_cm-1": 598, "symmetry": "Eg", "relative_intensity": null, "raman_active": true, "kinetic_energy": "O 87%", "motion": "stretches Cu–O"}, {"frequency_cm-1": 601, "symmetry": "Bu", "relative_intensity": null, "raman_active": false, "kinetic_energy": "O 87%", "motion": "stretches Cu–O"}, {"frequency_cm-1": 602, "symmetry": "Au (∥ c)", "relative_intensity": 61, "raman_active": false, "kinetic_energy": "O 87%", "motion": "stretches Cu–O"}, {"frequency_cm-1": 603, "symmetry": "Ag", "relative_intensity": null, "raman_active": true, "kinetic_energy": "O 95%", "motion": "stretches Cu–O"}, {"frequency_cm-1": 604, "symmetry": "Eu (⊥ c)", "relative_intensity": 45, "raman_active": false, "kinetic_energy": "O 87%", "motion": "stretches Cu–O"}]}, "structure": {"cell": {"a": 8.661, "c": 3.846}, "sites": [["Ba", "1a", 0, 0, 0], ["La", "4j", 0.2022, 0.3733, 0], ["Cu", "1d", 0.5, 0.5, 0.5], ["Cu", "4k", 0.0945, 0.6688, 0.5], ["O", "4j", 0.0901, 0.6533, 0], ["O", "4k", 0.1046, 0.2334, 0.5], ["O", "4k", 0.2881, 0.5558, 0.5]], "relaxed_in": "r²SCAN", "starting_structure": "a calculated one from the Materials Project"}, "ground_state": {"method": "r²SCAN", "program": "dft", "energy_above_hull_meV_per_atom": 6, "magnetic_order": "antiferromagnetic"}, "notes_on_the_results": {"notes": ["The second strongest line, at 343 cm⁻¹, is 82% as strong as the strongest, so a small error could make them change places.", "The Born charges, as means over directions and each element's atoms, are 3.00 for Ba, 4.24 for La, 1.51 for Cu and −2.29 for O. A line's dipole needn't follow from the mean Born charges, since their principal values run from −0.47 to 2.20 for Cu and from −2.95 to −1.64 for O.", "The remaining notes are on the crystal's structure and ground state.", "Without a U, the gap in r²SCAN of a compound with moments on an open d shell can be several times too narrow."]}, "run_times": {"this_property": ["r²SCAN finite-difference Γ-point phonons with their ground state (44 atoms, 36 k-points, spin-polarised): 19 min on 16 vCPUs (Intel Xeon).", "r²SCAN single point with Berry-phase polarisation, 25 runs (44 atoms, 5×5×5 k-mesh, spin-polarised): 38 s to 5.3 min each on 16 vCPUs, summing to 89 min.", "HSE06 single point (44 atoms, 3×3×3 k-mesh, spin-polarised): 3.0 min on 16 vCPUs (Intel Xeon).", "HSE06 DFPT permittivity and Born charges with their ground state (44 atoms, 3×3×3 k-mesh, further k-points of its own for the field's response, spin-polarised): 30 min on 32 vCPUs (Intel Xeon).", "Together these used 45 vCPU-hours."]}}